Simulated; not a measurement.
{"formula": "MgPt5Zn2", "space_group": "I4/mmm", "property": "Bader charges", "method": {"name": "r²SCAN, with Bader's analysis of the density", "program": "our DFT code", "known_error": "In our tests on over 100 crystals, our DFT code's and VASP's mean charges of an element differed by 0.01 e in the median, and by about 0.3 e at most, in perchlorates, where our DFT code's match a calculation with all the electrons."}, "notes": ["Sites are numbered by element in the order of the structure's list, and are given only where an element's atoms differ by 0.05 e or more.", "A Bader charge is not an oxidation state: in a salt it's usually smaller, and in an alloy it also counts how the atoms share the space.", "Our own script averages the atoms' charges, and gives any maximum of the density on a bond between two like atoms of a non-metal or metalloid to those atoms.", "Electrons between the atoms, as in an electride, count as an atom's unless the density has a maximum there.", "The values leave out spin–orbit coupling."], "values": {"mean_charges_e": {"Mg": 1.66, "Pt": -0.6, "Zn": 0.66}, "charges_of_unlike_sites_e": {"Pt1": -0.5, "Pt2": -0.62}, "mean_basin_volumes_Å3": {"Mg": 5.1, "Pt": 18.6, "Zn": 9.8}}, "structure": {"cell": {"a": 4.03, "c": 14.505}, "sites": [["Mg", "2a", 0, 0, 0], ["Pt", "2b", 0, 0, 0.5], ["Pt", "8g", 0, 0.5, 0.1335], ["Zn", "4e", 0, 0, 0.2491]], "relaxed_in": "r²SCAN", "starting_structure": "a calculated one from the Alexandria database"}, "ground_state": {"method": "r²SCAN", "program": "our DFT code", "energy_above_hull_meV_per_atom": 24, "magnetic_order": "none"}, "run_times": {"this_property": ["Our DFT code, r²SCAN single point with Bader charges (8 atoms, 800 k-points): 23 s on 4 vCPUs (AMD EPYC)."]}}